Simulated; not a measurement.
{"formula": "BiAlTeO6", "space_group": "P-31c", "property": "relaxed structure and formation energy", "method": {"name": "r²SCAN", "program": "dft", "known_error": "On oxides and halides in our tests, it missed measured formation enthalpies by 0.07 eV per atom and volumes by 1% on average. Its competing phases and elements may have used any of our builds. Put on one zero, their energies agreed within 0.13 meV per atom in nine of ten, but about one magnetic run in fifty ended in another state."}, "notes": ["A learned potential took the relaxation's first steps, and DFT finished it. No distortion of lower symmetry was looked for, except any that an order of spins or orbitals brings, so the crystal may be unstable against one.", "The values with spin–orbit coupling rest on a further run, with no atom moved. All the others leave it out. In our tests on four compounds of Pb, formation energies lay 0.12 eV per atom below measured enthalpies on average without the coupling, and 0.03 below with it.", "The hull is built from a list of measured and predicted phases of these elements, in the same method. Most of those were relaxed by a learned potential and then loosely by DFT, which in a few left the potential's cell as it was.", "Without spin–orbit coupling, which lowers free atoms of Tl, Pb, Bi and Po, the cohesive energy is too high.", "With spin–orbit coupling a gap in r²SCAN is usually too narrow, so it needn't be nearer the real one than the gap without."], "values": {"formation_energy_eV_per_atom": -1.833, "energy_above_hull_meV_per_atom": 0, "cohesive_energy_eV_per_atom": 4.63, "band_gap_eV": 3.0, "gap_is_direct": false, "least_direct_gap_eV": 3.2, "density_g_per_cm3": 6.81, "volume_Å3_per_atom": 12.45, "magnetic_order": "none", "formation_energy_with_spin_orbit_eV_per_atom": -1.764, "band_gap_with_spin_orbit_eV": 2.58, "least_direct_gap_with_spin_orbit_eV": 2.79, "dimensions_of_bonding": 3, "is_polar": false, "nearest_neighbours_Å": {"Al–O": 1.91, "Te–O": 1.93, "Bi–O": 2.39}, "neighbours": {"Bi": "6 O at 2.39 Å [BiO₆ octahedron, angles 87 to 93°]", "Al": "6 O at 1.91 Å [AlO₆ octahedron, angles 81 to 96°]", "Te": "6 O at 1.93 Å [TeO₆ octahedron, angles 80 to 96°]", "O": "1 Al at 1.91 Å, 1 Te at 1.93 Å (Al–O–Te 100°) and 1 Bi at 2.39 Å"}, "shortest_distances_of_other_pairs_Å": {"Bi–Al": 3.86}, "lowest_mixture_of_other_formulas": [{"formula": "Al2TeO6", "space_group": "P4_2/mnm", "share_of_atoms": 0.5, "formation_energy_eV_per_atom": -2.38, "structure_is_by_analogy": true}, {"formula": "Bi2TeO6", "space_group": "P2_1/c", "share_of_atoms": 0.5, "formation_energy_eV_per_atom": -1.263, "structure_is_from": "our own calculations"}], "energy_above_that_mixture_meV_per_atom": -12}, "structure": {"cell": {"a": 5.078, "c": 10.037}, "sites": [["Bi", "2b", 0, 0, 0], ["Al", "2c", "1/3", "2/3", 0.25], ["Te", "2d", "2/3", "1/3", 0.25], ["O", "12i", 0.0024, 0.3749, 0.1447]], "relaxed_in": "r²SCAN", "before_relaxation": {"source": "a calculated one from the Alexandria database", "space_group": "P-31c", "cell": {"a": 5.136, "c": 10.104}, "sites": [["Bi", "2b", 0, 0, 0], ["Al", "2c", "1/3", "2/3", 0.25], ["Te", "2d", "2/3", "1/3", 0.25], ["O", "12i", 0.0036, 0.3754, 0.144]]}}, "notes_on_the_results": {"notes": ["Through its 6 O, Bi shares corners with 6 Al and 6 Te. Through its 6 O, Al shares edges with 3 Te, and corners with 6 Bi. Through its 6 O, Te shares edges with 3 Al, and corners with 6 Bi.", "The formation energy is relative to rhombohedral Bi, fcc Al, trigonal Te and O₂ molecules.", "Another structure of this formula, one from OQMD in space group P312, is level with the crystal, and has nearly the same volume.", "No moments survive from a start with parallel spins.", "The band gap is indirect, from a point near k = (0.34, 0.33, 0.33) to Γ. The least direct gap lies at Γ. Here k is in the reciprocal axes of the conventional cell.", "Without spin–orbit coupling, a wide gap in r²SCAN of an oxide of Bi is typically within about 10% of the measured edge of absorption."]}, "run_times": {"relaxation_and_ground_state": ["The learned potential PET-MAD, first guess at the structure, which DFT may not use (18 atoms): 11 s on 4 vCPUs (AMD EPYC).", "r²SCAN single point, 3 runs (18 atoms): from 8 s (32 k-points) to 19 s (256 k-points) on 4 vCPUs (AMD EPYC), summing to 42 s.", "r²SCAN relaxation (18 atoms, 48 k-points, 6 steps): 12 s on 4 vCPUs (AMD EPYC).", "r²SCAN single point with band energies, 3 runs (18 atoms, 48 k-points): from 10 s (bands at 15 k-points) to 14 s (bands at 35 k-points) on 4 vCPUs (AMD EPYC), summing to 35 s.", "r²SCAN+SOC single point with band energies, 2 runs (18 atoms, 32 k-points): 8 s (bands at 8 k-points) and 9 s (with a search for the band edges over many further k-points) on 16 vCPUs (AMD EPYC).", "Together these used 11 vCPU-minutes."]}}